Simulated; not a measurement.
{"formula": "La2Zn15Al2", "space_group": "R-3m", "property": "Bader charges", "method": {"name": "r²SCAN, with Bader's analysis of the density", "program": "our DFT code", "known_error": "In our tests on over 100 crystals, our DFT code's and VASP's mean charges of an element differed by 0.01 e in the median, and by about 0.3 e at most, in perchlorates, where our DFT code's match a calculation with all the electrons."}, "notes": ["Sites are numbered by element in the order of the structure's list, and are given only where an element's atoms differ by 0.05 e or more.", "A Bader charge is not an oxidation state: in a salt it's usually smaller, and in an alloy it also counts how the atoms share the space.", "Our own script averages the atoms' charges, and gives any maximum of the density on a bond between two like atoms of a non-metal or metalloid to those atoms.", "Electrons between the atoms, as in an electride, count as an atom's unless the density has a maximum there."], "values": {"mean_charges_e": {"La": 1.36, "Zn": -0.23, "Al": 0.35}, "charges_of_unlike_sites_e": {"Zn1": -0.26, "Zn2": -0.2, "Zn3": -0.24}, "mean_basin_volumes_Å3": {"La": 22.2, "Zn": 15.8, "Al": 14.8}}, "structure": {"cell": {"a": 9.048, "c": 13.188}, "sites": [["La", "6c", 0, 0, 0.3371], ["Zn", "9d", 0.5, 0, 0.5], ["Zn", "18f", 0.2919, 0, 0], ["Zn", "18h", 0.1633, 0.8367, 0.4885], ["Al", "6c", 0, 0, 0.0988]], "relaxed_in": "r²SCAN", "starting_structure": "a calculated one from the Alexandria database"}, "ground_state": {"method": "r²SCAN", "program": "our DFT code", "energy_above_hull_meV_per_atom": 15, "magnetic_order": "none"}, "run_times": {"this_property": ["Our DFT code, r²SCAN single point with Bader charges (19 atoms, 400 k-points): 19 s on 16 vCPUs (AMD EPYC)."]}}